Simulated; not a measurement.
{"formula": "BaBi2O4", "space_group": "R-3m", "property": "phonon spectrum", "method": {"name": "harmonic phonons by finite displacements in r²SCAN+rVV10", "program": "Our DFT code for the forces and phonopy 4.13 for the interpolation, with our own scripts for the force constants and sums", "known_error": "In our tests of r²SCAN, 11 of 136 crystals with a measured structure had an imaginary mode, and in 7 crystals whose lowest mode was at 20i to 73i cm⁻¹, VASP's lay within 9 cm⁻¹ of it."}, "notes": ["The force constants are from frozen waves at 8 distinct wavevectors, on a superlattice that is at least 16 Å across.", "The LO–TO splitting is from Born charges and ε∞ found by perturbation theory in our DFT code with r²SCAN.", "The optical frequencies at Γ are without the shift of the longitudinal modes.", "The zone's boundary is listed only where a wave doubles the cell.", "A negative frequency is an imaginary one.", "Wavevectors q are in the reciprocal axes of the conventional cell.", "The vibrations are calculated without spin–orbit coupling, which can shift them with such heavy atoms.", "The remaining notes are on the crystal's structure and ground state.", "Without spin–orbit coupling, a wide gap in r²SCAN+rVV10 of an oxide of Bi is typically within about 10% of the measured edge of absorption."], "caution": "Some of these results are doubtful; see the notes after them.", "values": {"has_imaginary_modes": true, "most_imaginary_frequency_cm-1": -118, "most_imaginary_at": "q = (1/4, 1/4, 3/2)", "highest_frequency_cm-1": 691, "optical_frequencies_at_gamma_cm-1": [40, 40, 75, 76, 76, 116, 226, 240, 252, 252, 271, 271, 305, 305, 308, 308, 603, 689], "highest_longitudinal_frequency_at_gamma_cm-1": 691, "frequencies_at_zone_boundary_cm-1": {"q = (0, 1/2, 1)": [-62, 25, 40, 74, 84, 97, 115, 121, 133, 134, 159, 174, 182, 264, 281, 305, 365, 388, 391, 600, 608], "q = (1/2, 0, 1/2)": [-43, -41, 44, 70, 88, 98, 114, 123, 132, 135, 158, 178, 181, 264, 281, 308, 365, 383, 394, 595, 612], "q = (0, 0, 3/2)": [4, 4, 34, 40, 40, 69, 76, 76, 141, 230, 252, 252, 259, 271, 271, 303, 303, 309, 309, 690, 690]}, "dispersion_cm-1": {"(ζ, 0, 0)": {"ζ = 0": [0, 0, 0, 40, 40, 75, 76, 77, 116, 226, 240, 251, 270, 271, 271, 305, 305, 308, 451, 603, 689], "ζ = 3/8*": [-25, 21, 48, 67, 82, 93, 122, 123, 151, 154, 164, 179, 187, 264, 281, 304, 349, 381, 411, 598, 619], "ζ = 3/4": [14, 39, 44, 52, 86, 92, 95, 99, 129, 190, 197, 226, 233, 266, 281, 295, 325, 381, 409, 612, 641], "ζ = 9/8*": [-3, 29, 41, 43, 63, 67, 79, 99, 113, 205, 218, 252, 267, 283, 287, 297, 299, 340, 382, 644, 672], "ζ = 3/2": [-62, 25, 40, 74, 84, 97, 115, 121, 133, 134, 159, 174, 182, 264, 281, 305, 365, 388, 391, 600, 608]}, "(ζ, ζ, 0)": {"ζ = 0": [0, 0, 0, 40, 40, 75, 76, 77, 116, 226, 240, 251, 270, 271, 271, 305, 305, 308, 451, 603, 689], "ζ = 1/6*": [32, 49, 51, 59, 80, 97, 98, 105, 134, 185, 194, 204, 216, 269, 280, 299, 333, 375, 420, 598, 636], "ζ = 1/4": [-117, -101, 37, 73, 78, 96, 99, 116, 127, 130, 149, 173, 176, 280, 286, 304, 355, 397, 410, 599, 608], "ζ = 1/3*": [-191, -186, 7, 80, 81, 97, 101, 126, 126, 142, 142, 162, 171, 290, 290, 302, 360, 410, 410, 599, 599], "ζ = 1/2": [-62, 25, 40, 74, 84, 97, 115, 121, 133, 134, 159, 174, 182, 264, 281, 305, 365, 388, 391, 600, 608]}, "(0, 0, ζ)": {"ζ = 0": [0, 0, 0, 40, 40, 75, 76, 76, 146, 226, 251, 251, 260, 271, 271, 305, 305, 308, 308, 689, 691], "ζ = 3/8*": [1, 1, 12, 40, 40, 74, 76, 76, 145, 227, 252, 252, 260, 271, 271, 305, 305, 308, 308, 689, 691], "ζ = 3/4*": [3, 3, 22, 40, 40, 72, 76, 76, 143, 228, 252, 252, 260, 271, 271, 304, 304, 308, 308, 689, 691], "ζ = 9/8*": [4, 4, 30, 40, 40, 70, 76, 76, 141, 229, 252, 252, 259, 271, 271, 303, 303, 309, 309, 689, 690], "ζ = 3/2": [4, 4, 34, 40, 40, 69, 76, 76, 141, 230, 252, 252, 259, 271, 271, 303, 303, 309, 309, 690, 690]}}, "density_of_states": {"bin_width_cm-1": 40, "percent_of_modes": [5, 11, 16, 11, 9, 3, 6, 11, 4, 5, 4, 0, 0, 0, 2, 6, 1, 0], "percent_imaginary": 4.8}, "mean_frequency_cm-1": null, "zero_point_energy_meV_per_atom": null, "vibrational_entropy_J_per_K_mol_atoms": null, "isochoric_heat_capacity_J_per_K_mol_atoms": null}, "structure": {"cell": {"a": 4.024, "c": 30.299}, "sites": [["Ba", "3a", 0, 0, 0], ["Bi", "6c", 0, 0, 0.2242], ["O", "6c", 0, 0, 0.1093], ["O", "6c", 0, 0, 0.2907]], "relaxed_in": "r²SCAN+rVV10", "starting_structure": "a calculated one from the Alexandria database"}, "ground_state": {"method": "r²SCAN+rVV10", "program": "our DFT code", "energy_above_hull_meV_per_atom": 96, "magnetic_order": "none"}, "notes_on_the_results": {"notes": ["There are imaginary modes at 5 of the 8 wavevectors that were calculated. The lowest calculated mode is 118i cm⁻¹ at q = (1/4, 1/4, 3/2). It has 94% of its kinetic energy on O, and moves the atoms mostly perpendicular to c. O moves furthest. So the crystal would distort at 0 K, unless zero-point motion prevents it. Heat can make such a structure stable, which harmonic phonons can't show. The interpolation between the waves goes down to 191i cm⁻¹, which may be its own error.", "The sums over the modes don't count as values, since they need every mode to be real. With every imaginary mode, which is 4.8% of all, taken as a real one of the same size, the sums over the zone give a mean frequency of 223 cm⁻¹, a zero-point energy of 41.5 meV per atom, and at 298 K an entropy of 33.1 and a heat capacity of 21.9 J/(K·mol of atoms). The lowest gap in the spectrum runs from 451 to 595 cm⁻¹.", "The dispersion's lines are in the reciprocal axes of the conventional cell, and run from Γ up to the wave that doubles the primitive cell. A point with * is interpolated, which is least sure for the lowest branches, and can make a real mode imaginary. At ζ = 0 the longitudinal modes have their shift for that direction. A mode with * that lies below the lowest calculated one may be the interpolation's own error. Here the interpolation may well make the lowest modes too soft.", "The remaining notes are on the crystal's structure and ground state.", "The crystal lies 96 meV per atom above another structure of this formula, one built by analogy with a form of SrBi₂O₄, in space group C2/m."]}, "run_times": {"this_property": ["Our DFT code, r²SCAN+rVV10 single point, 9 runs (7 atoms, 128 k-points): 7 to 17 s each on 4 vCPUs (AMD EPYC), summing to 2.1 min.", "Our DFT code, r²SCAN+rVV10 single point, 46 runs: from 8 s (14 atoms, 64 k-points) to 25 s (28 atoms, 32 k-points) on 16 vCPUs, summing to 12 min.", "Our DFT code, r²SCAN DFPT permittivity and Born charges with their ground state (7 atoms, 121 k-points, further k-points of its own for the field's response): 19 s on 4 vCPUs (AMD EPYC).", "phonopy, phonon spectrum and thermal properties from given force constants (7 atoms): 2 s on 4 vCPUs (AMD EPYC).", "phonopy, phonon density of states from given force constants (7 atoms): 2 s on 4 vCPUs (AMD EPYC).", "phonopy, phonon dispersion from given force constants (7 atoms): 2 s on 4 vCPUs (AMD EPYC).", "Together these used 3.2 vCPU-hours."]}}